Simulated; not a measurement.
{"formula": "Ca2BiGaO6", "space_group": "P2_1/c", "property": "point defect", "of": {"defect": "Li on Ca's site"}, "method": {"name": "DD-RSH-CAM supercell at one k-point, with the atoms held where r²SCAN left them after a search in PBEsol, and corrected for its size", "program": "VASP 6.6.1, with our DFT code for the band gap and the permittivities, and pydefect 0.10.1 for the correction", "known_error": "Four deep acceptors' levels were 0.4 to 1.2 eV deeper than measured."}, "notes": ["Charges from +3 to −1 were calculated, in a supercell of 80 atoms whose images lie 11.0 Å apart. There, at one mean-value k-point, away from Γ, VASP relaxed 16 defect structures with PBEsol, and then, with r²SCAN, the best at each charge that the defect held. A relaxation stops, often at its first step in the second functional, once it is predicted to gain under 4 meV more in the first or 8 meV in the second, and that gain is counted. One that runs out of steps may have up to 50 meV left. The size correction (after Kumagai and Oba) uses a static permittivity of 17 to 24 by axis.", "This Li has no valence electron left to give once the defect's charge is −1, so at +3 the further holes are on the host's atoms. Only the nearest neighbours are listed, so longer bonds may be left out.", "In our tests on nine oxides of Zn, Cd or main-group metals, DD-RSH-CAM's gap was always wider than the measured one, by 0.7 eV on average. So this gap may be too wide, and levels may lie nearer one edge or both than is given.", "The remaining notes are on the crystal's structure and ground state.", "The gap in r²SCAN is typically 20 to 30% too narrow, by our tests."], "caution": "Some of these results are doubtful; see the notes after them.", "values": {"host_band_gap_eV": 3.61, "stable_charges": [3, 0, -1], "transition_levels": [{"charges": "+3/0", "above_valence_band_eV": 1.68, "below_conduction_band_eV": 1.93}, {"charges": "0/-1", "above_valence_band_eV": 1.83, "below_conduction_band_eV": 1.78}]}, "structure": {"cell": {"a": 5.487, "b": 5.65, "c": 9.539, "beta": 124.71}, "sites": [["Ca", "4e", 0.2663, 0.0554, 0.7512], ["Bi", "2a", 0, 0, 0], ["Ga", "2d", 0.5, 0, 0.5], ["O", "4e", 0.1553, 0.0369, 0.2575], ["O", "4e", 0.2585, 0.6955, 0.0529], ["O", "4e", 0.3626, 0.2083, 0.0536]], "relaxed_in": "r²SCAN", "starting_structure": "a calculated one from the Alexandria database"}, "ground_state": {"method": "r²SCAN", "program": "our DFT code", "energy_above_hull_meV_per_atom": 8, "magnetic_order": "none"}, "notes_on_the_results": {"notes": ["VASP then ran DD-RSH-CAM on six of the defect's structures and on the perfect cell, with the atoms held. Those are the states that were stable in r²SCAN or might become so, and the hybrid hasn't tested any other charge. The valence-band top is the perfect cell's highest level, moved by r²SCAN's step from its k-point to the true top, and the gap of 3.6 eV is DD-RSH-CAM's by our DFT code. These values leave out spin–orbit coupling, which widens the ground state's gap by 0.02 eV. DD-RSH-CAM's share of exact exchange falls from 100% at short range to 21% at long range, which is the inverse of the crystal's electronic permittivity, and is half way between at 0.3 Å.", "As the Fermi level rises through the gap, the defect's charge goes from +3 to 0, then −1. (+3/0) lies 1.68 eV above the valence-band top and 1.93 eV below the conduction-band bottom. It takes more than one electron at once (negative U), and there the charge +2 lies 0.39 eV higher and +1 lies 0.41 eV higher. (0/−1) lies 1.83 eV above the valence-band top and 1.78 eV below the conduction-band bottom.", "Counting from the valence-band top, the study from r²SCAN's energies, in HSE06's gap of 2.7 eV, has (+3/−1) at 0.91 eV. That puts (+3/−1) 1.84 eV below HSE06's conduction-band bottom. Not all of that study's levels are settled.", "At a charge of −1, it has 3 O at 2.00 to 2.09 Å, where Ca had 8 O at 2.33 to 2.80 Å (of which 5 O are now 2.78 to 3.28 Å away), and lies 0.6 Å off the site. At a charge of 0, with one unpaired electron and 84% of the atoms' spin on one O, it has 3 O at 2.00 Å, where Ca had 8 O at 2.33 to 2.80 Å (of which 5 O are now 3.11 to 3.35 Å away), and lies 0.7 Å off the site. At a charge of +3, it has 4 O at 1.91 to 2.32 Å, where Ca had 8 O at 2.33 to 2.80 Å (of which 4 O are now 2.82 to 3.19 Å away), and lies 0.7 Å off the site, and one O atom has moved 1.9 Å off its site, and two O have formed a bond of 1.47 Å.", "At a charge of +3, DD-RSH-CAM leaves a force of 2.0 eV/Å, net of any in the perfect cell, on an atom, so that state might gain up to some tenths of an eV by relaxing."]}, "run_times": {"this_property": ["Our DFT code, r²SCAN DFPT permittivity and Born charges with their ground state (20 atoms, 75 k-points, further k-points of its own for the field's response): 60 s on 16 vCPUs (Intel Xeon).", "Our DFT code, RPA@r²SCAN dielectric matrix at one q-point with its ground state (20 atoms, 2 k-points, 1,014 empty bands, 150 eV screening cutoff): 28 s on 16 vCPUs (Intel Xeon).", "Our DFT code, DD-RSH-CAM single point (20 atoms, 40 k-points): 1.8 min on 16 vCPUs (Intel Xeon).", "Our DFT code, DD-RSH-CAM's screened stand-in single point with band energies (20 atoms, 40 k-points, bands at 3 k-points): 2.9 min on 16 vCPUs (Intel Xeon).", "Our DFT code, r²SCAN single point (20 atoms, 36 k-points): 17 s on 4 vCPUs (Intel Xeon).", "Our DFT code, HSE06 single point with band energies (20 atoms, 40 k-points, bands at 3 k-points): 2.1 min on 16 vCPUs (Intel Xeon).", "Our DFT code, r²SCAN single point with band energies (20 atoms, 72 k-points, bands at 4 k-points): 31 s on 4 vCPUs (Intel Xeon).", "Our DFT code, r²SCAN DFPT Γ-point phonons, permittivity and Born charges with their ground state (20 atoms, 75 k-points, further k-points of its own for the field's response): 2.8 min on 16 vCPUs (Intel Xeon).", "pydefect, finite-size charge corrections, 30 runs: 1 to 3 s each on 4 vCPUs, summing to 64 s.", "Its runs, timed or not, include those on the perfect crystal, and the semilocal search for the defect's structures."]}}